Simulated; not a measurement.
{"formula": "Tl2U3O8(IO3)4", "space_group": "P-1", "property": "orbital make-up of the electronic states", "method": {"name": "r²SCAN, with Löwdin's projections of the states", "program": "our DFT code", "known_error": "In our tests on 61 crystals, our DFT code and VASP agreed within 0.05 eV on a centre and 1 point on a share nine times in ten, but another choice of orbitals often changes a share by 10 to 60% of itself, and typically moves a centre by 0.1 eV, or by 0.3 for an early metal's d and 0.7 for a metal's p."}, "notes": ["Our DFT code projects the states on free atoms' orbitals, made orthogonal by Löwdin's method, and our own script averages over energy, so counts and shares are approximate.", "A shell's centre is the mean energy of the middle 80% of its filled states, over all its element's atoms, and its marks are the means around their 10% and 90% points. Its count includes its share of the bonds, so a formally empty shell has one too.", "What a shell has below the lowest energy that is counted, as in the 2s bands of N, O and F, is left out, so its count can be short.", "Energies are from the valence-band top, and states are counted down to −12 eV, or −17 for Tl 6s. A shell may have gaps between its marks, so its centre is a mean and needn't be a level. Weight in a distant band can pull a mark far out, and the centre too.", "In reality the 5f states of U are much changed by spin–orbit coupling and by correlation, which are left out, so their figures are only a rough guide.", "The shares of the highest filled and the lowest empty state are means over any states that are degenerate with them. Those within 0.3 eV can differ, since a flatter band nearby can outweigh that state.", "The rest of the states lies in shells that aren't named, such as most elements' outer s, or in no orbital, as between the atoms. Most metals' empty p shells aren't projected on, so their neighbours' counts and shares take in part of that weight.", "The d shell of U is wide enough to take in part of the neighbours' states, so its weight in the filled states can be too high.", "These states are calculated without spin–orbit coupling, which would split I 5p and Tl 6p.", "The remaining notes are on the crystal's structure and ground state.", "Where empty 5f levels set the gap, that in r²SCAN can be far narrower than a hybrid functional's, and we haven't tested it against measurement.", "With spin–orbit coupling a gap in r²SCAN is usually too narrow, so it needn't be nearer the real one than the gap without."], "structure": {"cell": {"a": 7.073, "b": 8.039, "c": 9.109, "alpha": 91.47, "beta": 105.33, "gamma": 91.61}, "sites": [["Tl", "2i", 0.2485, 0.5918, 0.8409], ["U", "1a", 0, 0, 0], ["U", "2i", 0.4482, 0.0784, 0.8049], ["I", "2i", 0.1248, 0.7996, 0.3798], ["I", "2i", 0.293, 0.3495, 0.4366], ["O", "2i", 0.0437, 0.287, 0.4403], ["O", "2i", 0.0517, 0.2097, 0.0769], ["O", "2i", 0.0898, 0.5997, 0.2836], ["O", "2i", 0.1053, 0.1032, 0.7086], ["O", "2i", 0.2291, 0.9078, 0.2383], ["O", "2i", 0.3093, 0.9862, 0.986], ["O", "2i", 0.3489, 0.5224, 0.5741], ["O", "2i", 0.4253, 0.1874, 0.5549], ["O", "2i", 0.4266, 0.8683, 0.7246], ["O", "2i", 0.4647, 0.2917, 0.876]], "relaxed_in": "r²SCAN", "starting_structure": "a measured one from the Crystallography Open Database"}, "values": {"filled_shells": {"Tl 6s": {"electrons_per_atom": 1.9, "centre_eV": -2.07, "lower_mark_eV": -4.6, "upper_mark_eV": -0.4}, "Tl 6p": {"electrons_per_atom": 0.4, "centre_eV": -3.02, "lower_mark_eV": -6.0, "upper_mark_eV": -1.2}, "U 6d": {"electrons_per_atom": 1.7, "centre_eV": -3.53, "lower_mark_eV": -5.4, "upper_mark_eV": -2.3}, "U 5f": {"electrons_per_atom": 2.6, "centre_eV": -1.99, "lower_mark_eV": -3.4, "upper_mark_eV": -0.6}, "I 5p": {"electrons_per_atom": 2.2, "centre_eV": -5.53, "lower_mark_eV": -7.3, "upper_mark_eV": -2.6}, "O 2p": {"electrons_per_atom": 4.7, "centre_eV": -2.66, "lower_mark_eV": -5.6, "upper_mark_eV": -1.1}}, "shares_within_0.3_eV_of_the_valence_band_top_percent": {"O 2p": 61, "U 5f": 21, "Tl 6s": 10, "the rest": 7}, "shares_within_0.3_eV_of_the_conduction_band_bottom_percent": {"U 5f": 94, "O 2p": 2, "I 5p": 2, "the rest": 1}, "shares_of_the_highest_filled_state_percent": {"O 2p": 60, "U 5f": 18, "Tl 6s": 14, "the rest": 6}, "shares_of_the_lowest_empty_state_percent": {"U 5f": 99}}, "ground_state": {"method": "r²SCAN", "program": "our DFT code", "energy_above_hull_meV_per_atom": 0, "magnetic_order": "none"}, "run_times": {"this_property": ["Our DFT code, r²SCAN single point with density of states (29 atoms, 36 k-points, 392-point k-mesh for the density of states): 2.0 min on 16 vCPUs (AMD EPYC)."]}}